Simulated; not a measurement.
{"formula": "AuZn13", "space_group": "C2/m", "property": "electric field gradients and quadrupole couplings", "method": {"name": "r²SCAN", "program": "dft", "known_error": "These runs use's own PAW data, which differ from the ground state's."}, "notes": ["The gradients are for atoms at rest. Vzz is the tensor's principal value of largest size. A coupling is the size of eQVzz/h, for the isotope's tabulated quadrupole moment Q (Stone, IAEA, INDC(NDS)-0833, 2021). A site's number counts its element's sites in the structure's order.", "Spin–orbit coupling is left out, which can move the gradients at and beside Au. In our tests it moved some heavy elements' by next to nothing, and Bi's in Bi₂Se₃ by over half."], "structure": {"cell": {"a": 10.962, "b": 7.303, "c": 5.274, "beta": 101.9}, "sites": [["Au", "2a", 0, 0, 0], ["Zn", "2c", 0, 0, 0.5], ["Zn", "4i", 0.221, 0, 0.8296], ["Zn", "4i", 0.3968, 0, 0.5794], ["Zn", "8j", 0.0936, 0.3198, 0.8425], ["Zn", "8j", 0.1829, 0.1803, 0.3102]], "relaxed_in": "r²SCAN", "starting_structure": "a calculated one, made by putting other elements into a structure from the Materials Project or the Crystallography Open Database and relaxing it with the learned potential PET-OMat"}, "values": {"sites": {"Au": {"Vzz_1e21_V_per_m2": -3.46, "asymmetry": 0.3, "Vzz_axis": "at 60° to its shortest bond (to Zn)", "isotope": "197Au", "quadrupole_coupling_size_MHz": 45.7, "highest_NQR_line_MHz": 23.2}, "Zn1": {"Vzz_1e21_V_per_m2": 7.16, "asymmetry": 0.39, "isotope": "67Zn", "quadrupole_coupling_size_MHz": 21.1, "highest_NQR_line_MHz": 6.16}, "Zn2": {"Vzz_1e21_V_per_m2": -2.69, "asymmetry": 0.69, "isotope": "67Zn", "quadrupole_coupling_size_MHz": 7.93, "highest_NQR_line_MHz": 2.21}, "Zn3": {"Vzz_1e21_V_per_m2": 2.04, "asymmetry": 0.3, "isotope": "67Zn", "quadrupole_coupling_size_MHz": 6.01, "highest_NQR_line_MHz": 1.77}, "Zn4": {"Vzz_1e21_V_per_m2": -3.09, "asymmetry": 0.6, "isotope": "67Zn", "quadrupole_coupling_size_MHz": 9.12, "highest_NQR_line_MHz": 2.58}, "Zn5": {"Vzz_1e21_V_per_m2": -3.2, "asymmetry": 0.76, "isotope": "67Zn", "quadrupole_coupling_size_MHz": 9.44, "highest_NQR_line_MHz": 2.6}}}, "ground_state": {"method": "r²SCAN", "program": "dft", "energy_above_hull_meV_per_atom": 47, "magnetic_order": "none"}, "notes_on_the_results": {"notes": ["By Löwdin's projections in the DFT code, Au's d orbitals hold 9.74 electrons, and dxy + dx²−y² − (dxz + dyz)/2 − dz² is 0.00, with z along the axis of Vzz. These counts move charge from anions to cations, so they compare only between sites with like neighbours, and to about 0.03 electron. A positive imbalance makes Vzz more positive, but uneven p orbitals, which aren't counted, often outweigh it.", "The gradient at Au is less sure than the known error says. Those of linear gold(I) were 11 to 38% too small, and those of square-planar gold(III) up to 1.9 mm/s off, most of all where the measured one is near zero.", "At Zn1, Zn2, Zn3, Zn4 and Zn5, a coarser mesh of k-points may change the gradient by up to a quarter, or by 0.04 × 10²¹ V/m² where it is small."]}, "run_times": {"this_property": ["r²SCAN single point with electric field gradients (14 atoms, 972 k-points): 20 s on 16 vCPUs (Intel Xeon).", "r²SCAN single point with electric field gradients on a coarser k-mesh as a check (14 atoms, 480 k-points): 29 s on 4 vCPUs (Intel Xeon).", "r²SCAN single point (14 atoms, 480 k-points): 24 s on 16 vCPUs (AMD EPYC).", "Together these used 14 vCPU-minutes."]}}